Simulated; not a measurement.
{"film": "Rh", "face": "Rh(100)", "precursor": "[RhCl(CO)2]2", "co_reactants": ["N2H4"], "about": "A calculated cycle of thermal atomic layer deposition (ALD), in growth on one face of the film itself, so it says nothing of nucleation on another material. Its values are calculated, and use a measurement only where they say so. The precursor and the process may never have been tried, and volatility wasn't calculated. * marks an adsorbed species, (g) a gas and (s) a solid. Formulas show which atoms are joined, and no multiple bonds.", "caveat": "In rev-vdW-DF2's tests of this slab with Cl, CO and an adatom, a finer k-mesh than the energies' moved an energy of adsorption by up to 0.01 eV (0.6%), a wider cell (where the site was the same) by 0.007 eV (0.4%), and more held layers by 0.02 eV (1.1%), where the percentages are of those energies' mean size.", "series": ["Thermal ALD on Rh(100) with N2H4, in which the metal's precursor changes", "Thermal ALD on Rh(100) from [RhCl(CO)2]2, in which the co-reactant changes", "Thermal ALD from [RhCl(CO)2]2 and N2H4, in which the film or its face changes"], "conditions": "[RhCl(CO)2]2 at 10 Pa for 2 s, then N2H4 at 100 Pa for 10 s, each followed by 5 s in vacuum. Single RhCl(CO)2 units are in equilibrium with larger molecules, which are taken to land as such units with no barrier.", "method": {"slab": "The slab was cut from the crystal at rev-vdW-DF2's lattice (a = 3.811 Å), and is 7.6 Å thick, with its lowest 60% of atoms held. In rev-vdW-DF2 its surface energy is 14% above that of the lowest face that was tried, (111).", "dft": "Plane-wave PAW DFT in our DFT code. Each adsorbed fragment and each step was calculated alone on a slab about 11 to 14 Å wide. Learned potentials proposed poses and paths, and rev-vdW-DF2 gave the structures and the adsorbates' harmonic vibrations. r²SCAN+rVV10, optB88-vdW and RPBE are single points on those. optB88-vdW is close kin to rev-vdW-DF2, so their agreement shows little. RPBE has no dispersion, and can leave a molecule unbound on those structures, which acts as a false barrier to its landing, so its kinetics means little for bulky precursors.", "network": "The steps were listed by rule: the loss of each ligand, the scissions of small fragments, chosen transfers of H and of ligands, and the ways to volatile products. A step outside that list may be faster. A metal complex or silane that any of our cycles doses is taken only in the pose in which it lands, even where a step makes it on the face. Some have a form that is lower by 0.2 to about 2 eV, so such a step can be far too slow. No step here joins C* to C2*, which can matter. ", "rates": "Harmonic transition-state theory, on the adsorbates' own modes less a saddle's lowest, with those under 50 cm⁻¹ raised to that, and ideal gases with their full entropy. There's no tunnelling, and equivalent paths count once. Diffusion and a molecule's landing in its adsorbed state are assumed to have no barrier. An atom joins or leaves a solid, with no barrier, as a bare adatom. On a flat face a lone one usually lies well above the solid, so the last ligand may leave more easily at a real step or island. A metal atom can also do so with one of the face's O, as at a kink, and in a further run with one halogen. Either can give etching, which may or may not be real. Where DFT's layers of a compound film's own elements, or of Al or Zn, gather into islands, atoms also pass straight between those and the solids, which can speed etching as well as growth, though a step's values are a lone adatom's. Other atoms first have to leave theirs.", "simulation": "Our own mean-field rate equations, with 15 sites a nm² and nothing fitted to measurements, ran from the clean face for up to 100 cycles. Residues can go on building up for thousands, so even a growth that isn't marked as still changing may later fall, or stop. By-products never return, one with a metal, Si or B but no C or H leaves no faster than its vapour pressure in that functional allows (where it isn't also a reactant, and the calculated solids and 100 Pa of O2 can make it up; RPBE's is often many powers of ten above the others', and can give false etching), and the face keeps its structure. In a cycle, residues stay on top and block the face, and a solid that their chemical potentials favour is only noted. The precursor was also run by itself, on the steps that all its cycles on this face share, and once more with its metal's carbides, nitrides, oxides and phosphides free to grow and one atomic layer of the film within reach. Any carbon of its own can also become graphite, with no barrier, in a third such run, and in no other. In those three its own O, and its N except on a nitride, are crowded as its other fragments are. No other solid has a surface of its own, so the model can miss the growth of an oxide that ends a real window. The cycles ended sooner only where they repeated exactly, or were very slow to integrate. Any others are marked as still changing if their deposit varied by over 5% plus 0.005 atoms a nm² in the last 30, unless they swing. A swing's mean can depend on the time steps. Bare foreign adatoms that are under 1e-20 a site name no solid, unless the face also holds islands of them, or bare carbon chains. A gas whose solids weren't calculated is assumed to have another halide's vapour pressure: RhCl3 takes RhI3's. In rev-vdW-DF2 at 300 °C, 37 pairs of one metal's like chlorides, bromides and iodides, of which at least one was under 100 Pa, differed by a mean 0.8 powers of ten (6% of the free energy of vaporisation), and Mo's and Rh's fluorides by up to 4.", "crowding": "A fragment's binding weakens as in DFT's layers of it, or of one with the same two or more atoms other than H, and steeply beyond the densest, which a small cell can make too sharp for a large ligand. Any other, and NH3, is raised by the layer's spreading pressure times its van der Waals footprint, and if it's volatile by at most its binding. Any attraction in DFT's layers is left out, unless single atoms gather into islands. A gas with a calculated vapour pressure counts as volatile above 1e-4 Pa, a sharp switch that can itself start or stop the growth. Only this cycle's own layers lend their curves, so another cycle on this face may crowd the same fragment differently. A molecule that may lie on top of the layer takes almost no room, so one that evaporates slowly can pile up past a layer. A metal complex's saddle is raised as its reactants are, and any other by the mean of its two sides. There are no hydrogen bonds between unlike species, so NH3 and H2O are hindered too much. In 5678 of our rev-vdW-DF2 calculations of a fragment or a saddle in a layer of another, made after this rule was chosen, the mean rise was 0.52 eV, and 0.80 eV by this rule, whose mean error was 0.50 eV (77% of the rises' mean size). 40% of those layers were of O, CO, Cl or F, and 75% on pure metals. A full layer can jam, since a step's products need their whole size in it, which can give a false lack of growth. Growth can be very sensitive to those sizes: making one residue 7% smaller cut one cycle's a hundredfold, and giving fragments that differ only in H their own sizes, in place of one, moved some onsets by over 200 K, in several functionals alike. The model also assumes that H crowds only H, that bare metal atoms crowd only each other, that a co-reactant's own O, N, halogen, Si, B, Al or Zn species crowd only each other (but for O beside a halide or oxide precursor), and that all the rest crowd each other. In DFT's layers those groups do crowd each other. The assumption stands in for a real layer's defects and for reactions on top of it, so the groups' amounts can add up to more than a real face holds. One further run has a single group."}, "checks_against_measurements": ["This model missed our pass mark against published processes (70% of each outcome right, and temperatures within 50 K, better than guessing their median and 75% in order). So did an earlier version, whose cases guided its changes. It ran at its own doses, on flat faces, and is fitted to no case, but wasn't built blind to any. Growth counted, self-limited or not, at any temperature that the paper tried, unless one foreign solid stayed favoured. The figures are rev-vdW-DF2's. Its new cases are too few for a pass. Of 6 processes that grew the metal, it grew it in 3, but all of those are just old cases with one more dose. In 6 that grew an oxide or a nitride, it grew no metal, but nothing else either. For 7 precursors, its temperatures of decomposition were a mean 219 K from the published ones (42% of the absolute temperature; +162 K with its sign), or 120 K (23%; +40 K) if their carbon can become graphite, against 85 K for guessing their median. Many of the published ones are only upper bounds, and one is disputed. On the old cases, which are no test of the changes, it grew the metal in 19 of the 24 that did (RPBE in 4, and rev-vdW-DF2 in 2 if every adsorbate crowds every other), and wrongly in 3 of the 11 that didn't. It was off by 78 K (16%; +58 K) in 18 lowest reported temperatures of growth, against 47 K for guessing, and by 267 K (50%; +255 K) in 8 of decomposition, or 126 K (24%; +37 K) with graphite, against 86 K. Temperatures outside 50 to 650 °C count as those ends, and without graphite 9 of the 15 precursors didn't decompose below 650 °C. Most of the processes that grew the metal burn the ligands of Ru, Rh or Ir, and none confirms the model's growth from a chloride, or of a silicide or an aluminide.", "The model also missed our pass mark on published processes for Co, Cu, Ni, Pt, W and four nitrides, with no silicide or aluminide among them. They were listed beforehand, but the model was then changed after runs on closely related cycles, and a few weren't calculated. In rev-vdW-DF2 it grew the metal in 13 of 15 that did (7 if every adsorbate crowds every other, and 4 in RPBE), though two of those were only a Cu precursor's own decomposition. The count stayed at 13 until more of nitrogen's steps were added, which made it 14, but that came after these results had been seen, so the gain is no test. It grew the metal in just 2 of 12 more that had been set aside as poorer tests. It grew a conducting nitride in 2 of 10 that did, and only from 450 °C. Of 28 that gave an oxide, another nitride or nothing, it wrongly grew the conductor in 11 (4 with that crowding), and nothing in 14. With O₂ or O₃ as the only co-reactant, all 12 processes of Co, Cu, Ni and W really gave oxides, but it gave the metal in 7. It was off by a mean 122 K (23% of the absolute temperature; +89 K with its sign) in 11 lowest reported temperatures of growth, most of all on the nitrides, against 79 K for guessing their median. In 11 temperatures of decomposition, many only bounds and none on Cu or Ni, it was off by 264 K (51%; +264 K), or 135 K (26%; +84 K) with graphite, against 66 K. Those figures count as 650 °C the 2 that didn't grow below that, and the 7 that didn't decompose (1 with graphite).", "Against the tabulated enthalpies of 26 whole reactions of 12 precursors (halides, carbonyls and RuO₄), for each molecule of precursor, the mean absolute error was 1.57 eV (47% of the mean size) in rev-vdW-DF2, 1.59 (47%) in r²SCAN+rVV10, 1.94 (57%) in optB88-vdW and 1.76 (52%) in RPBE. Every one was too far uphill in every method, so the methods' spread doesn't show this error. VASP repeated three of them in all but RPBE, and was a further 0.05 to 0.36 eV uphill (2% to 13% of the error). In rev-vdW-DF2, 93 differences between them of over 0.3 eV (5.1 on average) were 15% off, and 95% had the right sign. So rev-vdW-DF2 missed our pass mark (0.5 eV and 15%). For 3 that burn two precursors' ligands, the mean absolute error was 5.53 eV (8.9% of the mean size) in rev-vdW-DF2, 4.46 (7.1%) in r²SCAN+rVV10, 5.67 (9.1%) in optB88-vdW and 4.88 (7.8%) in RPBE. So rev-vdW-DF2 missed our pass mark (the same).", "Against 15 barriers of small molecules on Ru, Rh, Ir and NiAl, derived from measurements (three are those of functionals that match molecular beams, one of them RPBE), the mean absolute error was 0.41 eV (46% of the mean size) in rev-vdW-DF2, 0.50 (55%) in r²SCAN+rVV10, 0.35 (39%) in optB88-vdW and 0.16 (18%) in RPBE. On average rev-vdW-DF2 put the 7 from the gas 0.56 eV (77%) too low, the 5 splittings on the surface 0.29 eV (31%) too low and the 3 recombinations 0.28 eV (22%) too high. In rev-vdW-DF2, 29 differences between them of over 0.2 eV (0.87 on average) were 58% off, and 86% had the right sign. So rev-vdW-DF2 missed our pass mark (0.2 eV and 25%, with differences under 50% off and 85% right in sign). RPBE met it. Trends between faces are barely tested. No measured case had a halogen, a precursor or a large ligand, or was on Mo or a silicide.", "Against 9 binding energies of H, O and small molecules on Ru, Rh and Ir, derived from measurements, the mean absolute error was 0.33 eV (29% of the mean size) in rev-vdW-DF2, 0.49 (43%) in r²SCAN+rVV10, 0.33 (29%) in optB88-vdW and 0.29 (25%) in RPBE. In rev-vdW-DF2, all of them were too strong. RPBE's error is mostly that of NH₃ and two alkanes, which it binds too weakly or not at all. In rev-vdW-DF2, 7 differences between them of over 0.2 eV (0.61 on average) were 25% off, and 100% had the right sign. So rev-vdW-DF2 missed our pass mark (0.2 eV and 25%, with differences under 50% off and 85% right in sign). Trends between faces are barely tested. No measured case had a halogen, a precursor or a large ligand, or was on Mo or a compound."], "this_network": {"fragments": 57, "steps": {"with a saddle": 87, "with no saddle on their lowest proposed path": 3, "with an estimated top": 3, "dropped, since a fragment of theirs falls apart by itself": 2, "left out for want of a value": 1}, "layers": 17, "left_out": ["NH3* + Cl* → NH2* + HCl*"]}, "how_steps_are_given": "Each functional's list is the reaction energy and the barrier (electronic, in eV), and log10 of the rate constant per second at 200, 300 and 400 °C. All are for the bare face, and count from reactants that lie apart, so crowding changes them. A rate is the constant times each reactant's coverage, and a landing's is for one site at its dose's pressure. The bonds and the prefactor are rev-vdW-DF2's, and the prefactor goes with the electronic barrier at 300 °C. The lists of fastest steps rank only scissions, chosen transfers and desorption, and not additions or most other reverse steps, which may be faster.", "cycle": {"simulation": "rev-vdW-DF2's at 150 °C", "outcome": "self-limited growth", "its last cycle's balance for each Rh atom, to two figures, without traces but with side reactions, which an endless supply of gas can make huge": "0.5 [RhCl(CO)2]2(g) + 290 N2H4(g) → Rh(s) + 2 CO(g) + 580 H2(g) + 290 N2(g) + HCl(g) + 0.1 NH3(g)", "route": "One closed route along that cycle's net flows, for one unit of Rh. Others run beside it, so its net reaction needn't be the balance.", "net": {"reaction": "1/2 [RhCl(CO)2]2(g) + 1/4 N2H4(g) → Rh(s) + 2 CO(g) + 1/4 N2(g) + HCl(g)", "electronic energy, and free energy at 200, 300 and 400 °C with each gas at 1 bar, in eV": {"rev-vdW-DF2": [1.61, -0.27, -0.62, -0.95], "r²SCAN+rVV10": [1.8, -0.09, -0.43, -0.77], "optB88-vdW": [1.6, -0.28, -0.62, -0.96], "RPBE": [1.6, -0.28, -0.62, -0.96]}, "agreement": "The functionals agree on the sign at 300 °C, where they differ by up to 0.19 eV, or 33% of its mean size.", "by_other_methods": {"about": "Enthalpy at 298 K, partly from measurement. The gases and the solid's free atoms are in each method, in Gaussians, with rev-vdW-DF2's vibrations. The atoms condense by their elements' measured enthalpies of sublimation (CRC Handbook, 2000), and a compound forms from its elements in rev-vdW-DF2. It has no spin–orbit coupling, whose lowering of a heavy atom would put deposition further downhill. No rate or simulation uses it. Against the tabulated enthalpies of 12 reductions of gaseous halides and oxides by H₂, the mean absolute error was 0.46 eV (20% of the mean size) in ωB97M-V, 0.55 (23%) in ωB97M(2) and 0.35 (15%) in CCSD(T). So ωB97M-V missed our pass mark (0.5 eV and 15%). On the 26 reactions by which the slabs' methods were checked, the mean absolute error was 0.72 eV (21% of the mean size) in ωB97M-V, 0.85 (25%) in ωB97M(2) and 0.32 (9.4%) in CCSD(T). On the 3 that burn ligands, the mean absolute error was 1.68 eV (2.7% of the mean size) in ωB97M-V, 1.68 (2.7%) in ωB97M(2) and 0.32 (2.1%) in CCSD(T) (on the 1 that gave a value). No scored case had Rh or Ir.", "enthalpy_at_25_°C_eV": {"ωB97M-V": 0.37, "ωB97M(2)": 0.92}}}, "doses": [{"dose": "[RhCl(CO)2]2", "sum": "1/2 [RhCl(CO)2]2(g) → Rh(s) + 2 CO(g) + Cl*", "steps": [{"step": "[RhCl(CO)2]2(g) → 2 RhCl(CO)2*", "times": "1/2", "rev-vdW-DF2": [-5.65, 0.0, 3.6, 3.6, 3.5], "r²SCAN+rVV10": [-6.49, 0.0, 3.6, 3.6, 3.5], "optB88-vdW": [-5.53, 0.0, 3.6, 3.6, 3.5], "RPBE": [-3.07, 0.0, 3.6, 3.5, 2.6]}, {"step": "RhCl(CO)2* → RhCl(CO)* + CO*", "rev-vdW-DF2": [-0.35, 0.05, 12.2, 12.3, 12.4], "r²SCAN+rVV10": [-0.36, 0.04, 12.4, 12.5, 12.5], "optB88-vdW": [-0.35, 0.04, 12.3, 12.4, 12.5], "RPBE": [-0.4, 0.04, 12.4, 12.4, 12.5], "bonds_at_the_saddle": "Rh–C 2.43 Å", "log10_prefactor": 12.8}, {"step": "RhCl(CO)* → RhCl* + CO*", "rev-vdW-DF2": [0.1, 0.39, 8.8, 9.5, 10.0], "r²SCAN+rVV10": [0.17, 0.36, 9.1, 9.8, 10.3], "optB88-vdW": [0.09, 0.39, 8.8, 9.5, 10.1], "RPBE": [-0.09, 0.41, 8.5, 9.3, 9.8], "bonds_at_the_saddle": "Rh–C 2.72 Å", "log10_prefactor": 12.9}, {"step": "RhCl* → Rh* + Cl*", "rev-vdW-DF2": [-0.23, 0.17, 10.5, 10.8, 11.0], "r²SCAN+rVV10": [-0.38, 0.08, 11.5, 11.7, 11.7], "optB88-vdW": [-0.2, 0.17, 10.5, 10.8, 11.0], "RPBE": [0.12, 0.41, 8.0, 8.7, 9.3], "bonds_at_the_saddle": "Rh–Cl 2.54 Å", "log10_prefactor": 12.3}, {"step": "CO* → CO(g)", "times": "2", "rev-vdW-DF2": [2.12, 2.12, -6.1, -2.3, 0.3], "r²SCAN+rVV10": [2.33, 2.33, -8.4, -4.2, -1.3], "optB88-vdW": [2.06, 2.06, -5.5, -1.8, 0.7], "RPBE": [1.66, 1.66, -1.3, 1.7, 3.7], "log10_prefactor": 16.3}, {"step": "Rh* → Rh(s)", "reaction_energy_eV": {"rev-vdW-DF2": -0.83, "r²SCAN+rVV10": -0.84, "optB88-vdW": -0.76, "RPBE": -0.67}}]}, {"dose": "N2H4", "sum": "1/4 N2H4(g) + Cl* → 1/4 N2(g) + HCl(g)", "steps": [{"step": "N2H4(g) → N2H4*", "times": "1/4", "rev-vdW-DF2": [-1.68, 0.0, 5.2, 5.1, 5.1], "r²SCAN+rVV10": [-1.89, 0.0, 5.2, 5.1, 5.1], "optB88-vdW": [-1.65, 0.0, 5.2, 5.1, 5.1], "RPBE": [-0.76, 0.0, 5.2, 5.1, 5.1]}, {"step": "N2H4* → NH2NH* + H*", "times": "1/4", "rev-vdW-DF2": [-0.39, 0.78, 6.8, 7.9, 8.7], "r²SCAN+rVV10": [-0.5, 0.8, 6.6, 7.7, 8.5], "optB88-vdW": [-0.36, 0.82, 6.4, 7.5, 8.4], "RPBE": [-0.23, 0.87, 5.8, 7.1, 8.0], "bonds_at_the_saddle": "N–H 1.52 Å", "log10_prefactor": 14.7}, {"step": "NH2NH* → NHNH* + H*", "times": "1/4", "rev-vdW-DF2": [-0.76, 0.62, 8.0, 8.9, 9.5], "r²SCAN+rVV10": [-0.84, 0.62, 8.0, 8.9, 9.5], "optB88-vdW": [-0.71, 0.68, 7.4, 8.4, 9.1], "RPBE": [-0.63, 0.73, 6.8, 7.9, 8.7], "bonds_at_the_saddle": "N–H 1.39 Å", "log10_prefactor": 14.3}, {"step": "NHNH* → NHN* + H*", "times": "1/4", "rev-vdW-DF2": [0.11, 1.14, 3.0, 4.9, 6.2], "r²SCAN+rVV10": [0.07, 1.18, 2.5, 4.5, 5.8], "optB88-vdW": [0.13, 1.18, 2.6, 4.5, 5.9], "RPBE": [0.11, 1.14, 3.0, 4.8, 6.2], "bonds_at_the_saddle": "N–H 1.49 Å", "log10_prefactor": 14.9}, {"step": "NHN* → N2* + H*", "times": "1/4", "rev-vdW-DF2": [-0.32, 0.83, 6.1, 7.4, 8.4], "r²SCAN+rVV10": [-0.41, 0.84, 6.0, 7.3, 8.3], "optB88-vdW": [-0.32, 0.85, 5.9, 7.2, 8.2], "RPBE": [-0.29, 0.86, 5.8, 7.2, 8.1], "bonds_at_the_saddle": "N–H 1.43 Å", "log10_prefactor": 14.7}, {"step": "N2* → N2(g)", "times": "1/4", "rev-vdW-DF2": [0.74, 0.74, 9.1, 10.4, 11.3], "r²SCAN+rVV10": [0.94, 0.94, 7.0, 8.6, 9.8], "optB88-vdW": [0.65, 0.65, 10.1, 11.2, 12.0], "RPBE": [-0.09, 0.0, 13.0, 13.1, 13.1], "log10_prefactor": 16.9}, {"step": "Cl* + H* → HCl(g)", "note": "No minimum was found for HCl*, whose pieces stand for it.", "rev-vdW-DF2": [2.08, 2.08, -6.7, -2.9, -0.2], "r²SCAN+rVV10": [2.45, 2.45, -10.7, -6.2, -3.0], "optB88-vdW": [2.03, 2.03, -6.2, -2.5, 0.1], "RPBE": [1.33, 1.33, 1.3, 3.7, 5.4], "log10_prefactor": 15.4}]}]}, "competing_reactions": {"fastest_steps_of_each_reactant_and_ligand": {"RhCl(CO)2*": [{"step": "RhCl(CO)2* → RhCl(CO)* + CO*", "values": "as above"}, {"step": "RhCl(CO)2* → Rh(CO)2* + Cl*", "rev-vdW-DF2": [-0.5, 0.09, 11.5, 11.6, 11.7], "r²SCAN+rVV10": [-0.59, 0.06, 11.8, 11.9, 12.0], "optB88-vdW": [-0.47, 0.1, 11.4, 11.5, 11.7], "RPBE": [-0.42, 0.14, 10.9, 11.2, 11.3], "bonds_at_the_saddle": "Rh–Cl 3.14 Å", "log10_prefactor": 12.4}, {"step": "RhCl(CO)2* + H* → Rh(CO)2* + Cl* + H*", "note": "Its top isn't a converged saddle, but is held where a learned potential's was. No minimum was found for HCl*, whose pieces stand for it.", "rev-vdW-DF2": [-0.5, -2.2, 0.7, 2.8], "r²SCAN+rVV10": [-0.59, 1.68, -4.0, -0.8, 1.5], "optB88-vdW": [-0.47, 1.48, -1.9, 1.0, 3.0], "RPBE": [-0.42, 1.41, -1.0, 1.7, 3.6], "log10_prefactor": 14.0}, {"step": "RhCl(CO)2* → RhCl(CO)2(g)", "rev-vdW-DF2": [4.02, 4.02, -24.6, -17.2, -12.1], "r²SCAN+rVV10": [4.56, 4.56, -30.3, -22.0, -16.1], "optB88-vdW": [3.98, 3.98, -24.1, -16.9, -11.8], "RPBE": [2.44, 2.44, -7.8, -3.4, -0.3], "log10_prefactor": 18.1}], "N2H4*": [{"step": "N2H4* → 2 NH2*", "rev-vdW-DF2": [-1.85, 0.42, 9.9, 10.6, 11.0], "r²SCAN+rVV10": [-2.01, 0.52, 8.8, 9.7, 10.3], "optB88-vdW": [-1.88, 0.37, 10.5, 11.0, 11.4], "RPBE": [-1.78, 0.36, 10.5, 11.0, 11.4], "bonds_at_the_saddle": "N–N 1.99 Å", "log10_prefactor": 14.2}, {"step": "N2H4* → NH2NH* + H*", "values": "as above"}, {"step": "N2H4* → N2H4(g)", "rev-vdW-DF2": [1.68, 1.68, 0.0, 3.0, 5.0], "r²SCAN+rVV10": [1.89, 1.89, -2.2, 1.1, 3.4], "optB88-vdW": [1.65, 1.65, 0.3, 3.2, 5.2], "RPBE": [0.76, 0.76, 9.9, 11.1, 11.9], "log10_prefactor": 17.7}], "CO*": [{"step": "CO* → CO(g)", "values": "as above"}, {"step": "CO* → C* + O*", "rev-vdW-DF2": [0.24, 2.0, -8.6, -5.0, -2.5], "r²SCAN+rVV10": [0.05, 2.01, -8.7, -5.1, -2.5], "optB88-vdW": [0.37, 2.13, -10.0, -6.1, -3.4], "RPBE": [0.64, 2.31, -11.9, -7.7, -4.8], "bonds_at_the_saddle": "C–O 1.87 Å", "log10_prefactor": 12.6}]}, "the_precursor_alone": {"about": "One dose and purge of the precursor on the clean face at 400 °C, in rev-vdW-DF2's simulation.", "gases_given_off_less_taken_up_per_nm2": {"CO(g)": 5100, "RhCl(CO)2(g)": -2600, "Cl2(g)": 1300, "[RhCl(CO)2]2(g)": -4.0, "Cl(g)": 0.021}, "left_on_each_nm2": {"Cl*": 6.9}, "doubt": "For its gases to leave at 400 °C, the model's crowding has to weaken their binding: Cl2's by at least 2.6 eV. On a real face they may stay, or react in another way.", "one_of_its_routes": "RhCl(CO)2(g) → Rh(s) + 1/2 Cl2(g) + 2 CO(g)", "steps": [{"step": "RhCl(CO)2(g) → RhCl(CO)2*", "rev-vdW-DF2": [-4.02, 0.0, -1.6, 0.5, 2.0], "r²SCAN+rVV10": [-4.56, 0.0, -2.8, -0.5, 1.1], "optB88-vdW": [-3.98, 0.0, -1.8, 0.4, 1.8], "RPBE": [-2.44, 0.0, 1.5, 3.0, 3.6]}, {"step": "RhCl(CO)2* → RhCl(CO)* + CO*", "values": "as above"}, {"step": "RhCl(CO)* → RhCl* + CO*", "values": "as above"}, {"step": "RhCl* → Rh* + Cl*", "values": "as above"}, {"step": "CO* → CO(g)", "times": "2", "values": "as above"}, {"step": "2 Cl* → Cl2(g)", "times": "1/2", "note": "No minimum was found for Cl2*, whose pieces stand for it.", "rev-vdW-DF2": [4.83, 4.83, -35.2, -26.4, -20.2], "r²SCAN+rVV10": [5.54, 5.54, -42.8, -32.6, -25.5], "optB88-vdW": [4.77, 4.77, -34.6, -25.9, -19.8], "RPBE": [3.73, 3.73, -23.5, -16.7, -12.0], "log10_prefactor": 16.1}, {"step": "Rh* → Rh(s)", "values": "as above"}]}, "by_thermodynamics": {"about": "Each reactant's most favourable overall reaction by itself or with the film, whatever its rate, among the calculated solids and this network's gases, by rev-vdW-DF2's free energy at 300 °C.", "[RhCl(CO)2]2": {"reaction": "[RhCl(CO)2]2(g) → 2 Rh(s) + 2 C(s) + 2 CO2(g) + Cl2(g)", "electronic energy, and free energy at 200, 300 and 400 °C with each gas at 1 bar, in eV": {"rev-vdW-DF2": [-0.03, -0.9, -1.07, -1.24], "r²SCAN+rVV10": [0.23, -0.64, -0.81, -0.98], "optB88-vdW": [0.19, -0.68, -0.85, -1.02], "RPBE": [0.94, 0.07, -0.1, -0.27]}, "agreement": "The functionals agree on the sign at 300 °C, where they differ by up to 0.97 eV, or 137% of its mean size."}, "N2H4": {"reaction": "N2H4(g) → 2 H2(g) + N2(g)", "electronic energy, and free energy at 200, 300 and 400 °C with each gas at 1 bar, in eV": {"rev-vdW-DF2": [-0.21, -1.88, -2.13, -2.38], "r²SCAN+rVV10": [-0.06, -1.73, -1.98, -2.23], "optB88-vdW": [-0.34, -2.0, -2.25, -2.51], "RPBE": [-0.4, -2.07, -2.32, -2.57]}, "agreement": "The functionals agree on the sign at 300 °C, where they differ by up to 0.34 eV, or 16% of its mean size."}}, "decomposition_in_the_gas": {"method": "Single points in Gaussian bases in our DFT code, on PBE0-D3(BJ) structures, for the single steps that a search with the learned potential OrbMol-v2 found likeliest. Saddles have transition-state theory's rates, and bonds that break without one a ceiling, from rejoining at every collision. The rates are for 10 Pa of the vapour in 100 Pa of N2, and are forward ones alone, so less is lost where the products rejoin. Surfaces, chains and routes of several steps aren't counted, and can be far faster. Against 5 measured rates of silanes' and aluminium alkyls' eliminations at high pressure, the rates were off by a mean factor of 18.1 in ωB97M-V, 19.8 in PBE0-D3(BJ) and 86.0 in r²SCAN-D4. As free-energy barriers, in ωB97M-V, 8 differences between them of over 0.2 eV (0.68 on average) were 29% off, and 100% had the right sign. So ωB97M-V missed our pass mark (tenfold, with differences under 50% off and 85% right in sign). No transition metal's rate was checked, nor the slowing at low pressure. These rates aren't in the simulation.", "[RhCl(CO)2]2": {"fastest_at_400_°C": "Rh2Cl2(CO)4 → Rh2Cl2(CO)3 + CO", "log10 of a ceiling on the calculated channels' forward rate per second at 200, 300 and 400 °C": {"ωB97M-V": [-3.2, 0.6, 3.3], "PBE0-D3(BJ)": [-6.4, -2.0, 1.1], "r²SCAN-D4": [-8.6, -3.8, -0.5], "ωB97M(2)": [-6.1, -1.8, 1.2]}, "notes_on_the_results": {"doubts": ["The splitting of Rh2Cl2(CO)4 isn't counted as decomposition. In ωB97M-V, under 0.1% of the formula units in 10 Pa are single RhCl(CO)2 at 100 °C, and 0.156% at 400 °C. The total lacks their reactions with each other, and the oligomers' own channels, but for a neutral ligand's loss."]}}, "N2H4": {"fastest_at_400_°C": "N2H4 → 2 NH2", "doubts": ["The total lacks N2H4 → NHNH + H2, which has no rate but may be faster."], "log10 of a ceiling on the calculated channels' forward rate per second at 200, 300 and 400 °C": {"ωB97M-V": [-16.7, -11.6, -8.0], "PBE0-D3(BJ)": [-16.1, -11.1, -7.6], "r²SCAN-D4": [-13.5, -9.0, -5.9], "ωB97M(2)": [-16.8, -11.7, -8.1], "CCSD(T)": [-15.6, -10.7, -7.3]}}}}, "simulated_growth": {"about": "Simulated every 25 °C. Growth is the metal's atoms a nm² in the last cycle, and counts from 0.15. It's unlimited, as in chemical vapour deposition, if it's over 30 or if a dose of the precursor by itself still deposits over a quarter as much after 200 to 1,900 s of it, on the shared steps, which lack any traps or routes that this cycle's add. That deposit may then still be changing, by tenfold or more. What one reactant deposits otherwise is named at about that share, and etching is a net loss of the metal. Such rates assume an endless supply of gas. Self-limited growth needn't be saturated, since the cycle may clear the residues that stop a reactant by itself. A window is where growth is self-limited, the metal's share of the deposit is within 9 at.% of the film's, the precursor doesn't go on depositing with its residues, and no foreign solid is named. One is named only if it's favoured at the end of every dose (in unlimited growth, of the precursor's), among the elements and the incomplete set of compounds, nearly all binary, that were calculated. The face also has to hold over one atom a nm² of each of its foreign elements, even if only in whole ligands, so a solid may be favoured within a window too. Of several, the one that gains most for each of its atoms is named, though another may be more stable. All four functionals put every checked deposition from a halide, a carbonyl or RuO4 too far uphill, by about half of its enthalpy's mean size, so a lack of growth, or etching, may be false even where they agree.", "doubt": "Its outcome depends on steps whose tops weren't found. The precursor's carbon has no sink in the model's main runs, so any that stays shuts the face, and limits the growth by assumption. A lack of deposition by the precursor alone, or a window's upper end, is therefore no sign that it's stable. In the other limit, if its carbon can also become graphite with no barrier, which may be too easy, the precursor alone first goes on depositing at 200 °C in rev-vdW-DF2. Only bare C atoms and chains become graphite, so any other fragments can jam the face, and delay that by over 100 K. RhCl3 (which is assumed to be as volatile as RhI3) leaves as fast as its vapour pressure in the model allows at 475 to 575 °C in rev-vdW-DF2; 550 to 650 °C in r²SCAN+rVV10; 525 to 650 °C in optB88-vdW. That rate is an upper bound, and the pressure can be several powers of ten off, so any etching, onset or end of growth there is unsure.", "rev-vdW-DF2": {"°C": [100, 150, 200, 250, 300, 350, 400], "Rh in a cycle": [2.7, 4.3, 5.3, 12, 82, 530, 2600], "Rh from the precursor alone, with no sink for its carbon": [0, 0.011, 0.39, 7.4, 78, 530, 2600], "Rh from the precursor alone, if its residues can form solids, and its carbon graphite, with no barrier": [0, 0.011, 0.39, 7.4, 78, 530, 2600], "C left in broken ligands by its first dose": [0, 0, 0, 0, 0, 0, 0], "at_50_°C_where_the_cycles_give_no_growth": {"left_on_each_nm2": {"CO*": 10, "H*": 4.8, "NH*": 4.8, "NHNH*": 2.0}, "most_limiting_step": "CO* → CO(g), in the dose and purge of [RhCl(CO)2]2. Its barrier on the bare face is 2.12 eV. Made ten times faster both ways, it raises the growth a few cycles later from 0.058 to 0.31, the most of 10 tried that pile up no residue. Over the last 20 of 200 more cycles the mean growth is 0.31 with that haste, and 0.058 without."}}, "r²SCAN+rVV10": {"outcomes": {"50 °C": "no growth of Rh", "75 to 300 °C": "self-limited growth", "325 to 650 °C": "unlimited growth"}, "°C": [100, 150, 200, 250, 300, 350, 400], "Rh in a cycle": [1.3, 6.7, 5.3, 5.5, 7.3, 22, 120], "Rh from the precursor alone, with no sink for its carbon": [0, 0, 0, 0.075, 1.3, 15, 120], "Rh from the precursor alone, if its residues can form solids, and its carbon graphite, with no barrier": [0, 0, 0, 0.075, 1.3, 15, 120], "C left in broken ligands by its first dose": [0, 0, 0, 0, 0, 0, 0], "at_50_°C_where_the_cycles_give_no_growth": {"left_on_each_nm2": {"H*": 14, "CO*": 12, "NHNH*": 7.2, "NH*": 1.2}, "most_limiting_step": "CO* → CO(g), in the dose and purge of N2H4. Its barrier on the bare face is 2.33 eV. Made ten times faster both ways, it raises the growth a few cycles later from 0.021 to 0.13, the most of 10 tried that pile up no residue. Over the last 20 of 200 more cycles the mean growth is 0.13 with that haste, and 0.021 without."}}, "optB88-vdW": {"outcomes": {"50 to 200 °C": "self-limited growth", "225 to 650 °C": "unlimited growth"}, "°C": [100, 150, 200, 250, 300, 350, 400], "Rh in a cycle": [1.5, 1.7, 2.1, 9.5, 66, 400, 1900], "Rh from the precursor alone, with no sink for its carbon": [0, 0.011, 0.4, 6.8, 63, 400, 1900], "Rh from the precursor alone, if its residues can form solids, and its carbon graphite, with no barrier": [0, 0.011, 0.4, 6.8, 63, 400, 1900], "C left in broken ligands by its first dose": [0, 0, 0, 0, 0, 0, 0]}, "RPBE": {"outcomes": {"50 to 125 °C": "no growth of Rh", "150 to 175 °C": "self-limited growth", "200 to 650 °C": "unlimited growth"}, "°C": [100, 150, 200, 250, 300, 350, 400], "Rh in a cycle": [0.022, 0.59, 6.1, 42, 330, 1800, 6300], "Rh from the precursor alone, with no sink for its carbon": [0, 0.097, 2.5, 36, 320, 1800, 6300], "Rh from the precursor alone, if its residues can form solids, and its carbon graphite, with no barrier": [0, 0.097, 2.5, 36, 320, 1800, 6300], "earlier_cycles_that_did_grow_where_the_last_doesn't,_if_ten_or_more": {"100 °C": 18}, "C left in broken ligands by its first dose": [0, 0, 0, 0, 0, 0, 0], "at_125_°C_where_the_cycles_give_no_growth": {"left_on_each_nm2": {"N*": 6.8, "Cl*": 6.8, "NH*": 0.061}, "most_limiting_step": "2 N* → N2*, in the dose and purge of N2H4. Its barrier on the bare face is 1.66 eV. Made ten times faster both ways, it raises the growth a few cycles later from 0.12 to 0.33, the most of 11 tried that pile up no residue. Over the last 20 of 200 more cycles the mean growth is 0.33 with that haste, and 0.12 without."}}, "rev-vdW-DF2, if every adsorbate crowds every other": {"50 to 75 °C": "no growth of Rh", "100 °C": "self-limited growth", "125 to 175 °C": "no growth of Rh", "200 to 650 °C": "unlimited growth"}, "rev-vdW-DF2, if a metal atom can join or leave the film with one halogen, as at a kink": {"50 °C": "no growth of Rh", "75 to 200 °C": "self-limited growth", "225 to 650 °C": "unlimited growth"}}, "one_simulated_cycle": {"about": "Cycle 5 of rev-vdW-DF2's simulation at 150 °C, on each nm². Only the largest amounts are given.", "doses": [{"dose": "[RhCl(CO)2]2", "gases_given_off_less_taken_up": {"CO(g)": 8.5, "[RhCl(CO)2]2(g)": -2.1, "HCl(g)": 0.43, "RhCl(CO)2(g)": -0.029}, "left_after_its_purge": {"Cl*": 10, "N*": 5.2, "NH*": 0.46}}, {"dose": "N2H4", "gases_given_off_less_taken_up": {"H2(g)": 2500, "N2H4(g)": -1200, "N2(g)": 1200, "HCl(g)": 3.8, "NH3(g)": 0.44}, "left_after_its_purge": {"Cl*": 6.2, "N*": 4.8, "NH*": 0.83, "H*": 0.057}}]}, "simulated_window_up_to_400_°C": {"rev-vdW-DF2": "75 to 200 °C", "r²SCAN+rVV10": "75 to 300 °C", "optB88-vdW": "50 to 200 °C", "RPBE": "150 to 175 °C", "agreement": "All have one, and share 150 to 175 °C.", "rev-vdW-DF2, if every adsorbate crowds every other": "100 °C", "rev-vdW-DF2, if the steps whose tops weren't found have no barrier": "75 to 225 °C", "rev-vdW-DF2, if a metal atom can join or leave the film with one halogen, as at a kink": "75 to 200 °C", "what the precursor's own deposition leaves of each window if its carbon can also become graphite with no barrier": {"rev-vdW-DF2": "75 to 200 °C", "r²SCAN+rVV10": "75 to 300 °C", "optB88-vdW": "50 to 200 °C", "RPBE": "150 to 175 °C"}}}